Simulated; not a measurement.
{"formula": "Nb5Si3", "space_group": "I4/mcm", "property": "relaxed structure and ground state", "method": {"name": "revPBE", "program": "dft", "in_general": "The crystal is relaxed with density functional theory in a plane-wave PAW code, using revPBE, a GGA functional, with spin. DFT starts from a learned potential's guess (PET-MAD or PET-OMat) where that lies near the starting structure, and from the starting structure too where the guess goes far. A few collinear magnetic orders are tried wherever a moment survives, and the relaxation keeps the starting symmetry unless such an order lowers it. All this is at 0 K, for perfectly ordered crystals, without zero-point energy, spin–orbit coupling, a Hubbard U or long-range dispersion forces."}, "values": {"volume_Å3_per_atom": 16.41, "density_g_per_cm3": 6.94, "formation_energy_eV_per_atom": -0.677, "band_gap_eV": 0.0, "magnetic_order": "none"}, "structure": {"cell": {"a": 6.624, "c": 11.966}, "sites": [["Nb", "4c", 0, 0, 0], ["Nb", "16l", 0.1662, 0.6662, 0.149], ["Si", "4a", 0, 0, 0.25], ["Si", "8h", 0.3707, 0.8707, 0]], "relaxed_in": "revPBE", "starting_structure": "a measured one from the Crystallography Open Database", "before_relaxation": {"space_group": "I4/mcm", "cell": {"a": 6.57, "c": 11.884}, "sites": [["Nb", "4c", 0, 0, 0], ["Nb", "16l", 0.166, 0.666, 0.15], ["Si", "4a", 0, 0, 0.25], ["Si", "8h", 0.375, 0.875, 0]]}}, "measured": ["Measured at an unlisted temperature: a = 6.570 Å and c = 11.884 Å (Monatshefte für Chemie 86, 859, 1955; COD 1528784). The relaxed volume is 2.4% larger. In the measured cell, the relaxed fractional coordinates put every atom within 0.04 Å of its measured place. One Si atom's nearest Si in the measured crystal lies at 2.32 Å, and in the relaxed one those two lie 2.42 Å apart. Either the calculation or the measurement may be at fault, since published coordinates are often much less sure than the cell."], "notes_on_the_results": {"notes": ["Relaxed Nb₅Si₃: space group I4/mcm, 16 atoms in the primitive cell, 16.41 Å³ per atom, 6.94 g/cm³", "Neighbours: Nb1 has 6 Si (4 at 2.60 and 2 at 2.99 Å) and 8 Nb at 3.05 Å. Nb2 has 5 Si (1 at 2.62, 2 at 2.66 and 2 at 2.75 Å) and 11 Nb at 2.88 to 3.57 Å. Si1 has 10 Nb (8 at 2.75 and 2 at 2.99 Å). Si2 has 1 Si at 2.42 Å and 8 Nb (2 at 2.60, 2 at 2.62 and 4 at 2.66 Å).", "Formation energy: −0.677 eV per atom, from bcc Nb (space group Im-3m) and Si (space group Fd-3m).", "Magnetism: no moments. No lower state came from starting with parallel spins.", "Band gap (revPBE): none, so it is a metal. The density of states at the Fermi level, averaged over about 0.1 eV, is 0.41 per eV per atom."]}, "run_times": {"this_calculation": ["revPBE single point, 5 runs (16 atoms): from 20 s (147 k-points, light settings) to 41 s (147 k-points, spin-polarised, light settings) on 4 vCPUs (Intel Xeon), summing to 2.6 min.", "revPBE relaxation (16 atoms, 144 k-points, 6 steps): 46 s on 4 vCPUs (Intel Xeon).", "revPBE single point with band energies (16 atoms, 200 k-points, bands at 90 k-points): 6 s on 16 vCPUs (AMD EPYC).", "Together these used 15 vCPU-minutes."]}}